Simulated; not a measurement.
{"formula": "MgRh3In3", "space_group": "R-3m", "property": "magnetic moments under pressure", "method": {"name": "r²SCAN, from cells of slightly less and more volume with the shape and atoms relaxed, at 0 K", "program": "dft", "known_error": "In our tests of r²SCAN on three strongly magnetic metals, the net moment's fall with pressure was within 12% of the measured one in two of them, but three times too small in YFe₂, and in 29 crystals whose d ln m/d ln V was 1 or more, another meta-GGA found no magnetic order in half, and typically differed by a factor of two in the rest."}, "caution": "The crystal's structure or ground state is in some doubt; see the notes after the results.", "values": {"log_moment_slope_with_log_volume": 2.46, "hydrostatic_bulk_modulus_GPa": 132}, "structure": {"cell": {"a": 8.947, "c": 5.457}, "sites": [["Mg", "3a", 0, 0, 0], ["Rh", "9d", 0.5, 0, 0.5], ["In", "9e", 0.5, 0, 0]], "relaxed_in": "r²SCAN", "starting_structure": "a calculated one from the Alexandria database"}, "ground_state": {"method": "r²SCAN", "program": "dft", "energy_above_hull_meV_per_atom": 17, "magnetic_order": "ferromagnetic"}, "notes_on_the_results": {"notes": ["With 2% less and more volume (steps of 0.02 in ln V), and the shape and atoms relaxed, in the same magnetic order, the pressure changes by +2.76 and −2.50 GPa, which is a bulk modulus of 132 GPa. Each 1% of volume changes a by 0.36% and c by 0.28%.", "The integral of the spin density's size, which is 0.08 μB per atom, changes by −5.09% when squeezed and by +4.73% when stretched, so d ln m/d ln V is 2.46. The net moment changes by −0.025 and +0.022 μB per formula unit.", "The remaining notes are on the crystal's structure and ground state.", "DFT often gives a metal weak moments that the real one lacks, so this one's may not be real."]}, "run_times": {"this_property": ["r²SCAN relaxation in a fixed cell, 5 runs (7 atoms, 9×9×9 k-mesh, spin-polarised, 1 step): 12 to 13 s each on 16 vCPUs (AMD EPYC), summing to 63 s."]}}